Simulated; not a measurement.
{"material": "amorphous As₃₅Se₄₅S₂₀", "family": "selector and phase-change alloys", "design": {"base": "Se", "second": "As", "second_percent": 35, "third": "S", "third_percent": 20, "fourth": null, "fourth_percent": 0}, "nominal_atomic_percent": {"As": 35.0, "S": 20.0, "Se": 45.0}, "method": "One cell of this glass, which learned potentials quenched from the melt and DFT then relaxed. One cell's values scatter about the glass's. The melts were cooled under a load, which was chosen to bring six trial glasses near their measured densities. So fast a quench leaves more disorder than a real glass has, and the composition may really crystallise or unmix. VASP then calculated the cells in r²SCAN+rVV10 at one k-point, without spin. A cell counts as relaxed if no force is over 0.15 eV/Å. A learned potential proposes how the ions follow a strain or a field, and directions in which it slides are pinned. That can leave one cell's modulus a fifth too high. The moduli are Voigt's averages, an upper bound. Neighbours are counted within 0.4 Å of the sum of their covalent radii but not across four-membered rings, and their means are over the atoms. The mean bond length averages each kind of bond's median. The formation energy is from the elements' crystals and molecules, whose runs had their own cutoff and k-meshes, with no correction. The electrons' responses are plain r²SCAN's. The spectrum is of independent electrons on a finer mesh, with the empty bands raised by HSE06's shift. Tauc's line is fitted where α is 100,000 to 400,000 per cm. The index is at 1550 nm, from that spectrum alone. The index leaves out the defects' absorption, below the Tauc gap or under 0.25 eV in r²SCAN. A nearly gapless cell's index can be a fifth from the others'.", "check_against_measurements": {"summary": "Against measurements on chalcogenide films and glasses, this method's mean error, and its root-mean-square error in a change, were: density 3% low and 4% (32 cases, and 1 with no value); Young's modulus 14% low and 20% (32 cases); index 7% high and 11% (18 cases); dielectric constant κ 4% high and 24% (8 cases, and 2 with no value); Tauc gap 22% low and 29% (27 cases). Over amorphous materials of all sorts, they were 1% high and 2% for 50 bond lengths, and 1% high and 13% for 53 coordination numbers. Between like materials the Tauc gap did no better than predicting no change. There were too few cases to judge dielectric constant κ. No formation energy or thermal conductivity was compared.", "properties": {"density": {"bar": "met", "least_change_taken_as_resolved": "10%"}, "Young's modulus": {"bar": "missed, with an error in a change of 20%, against a bar of 13% and 44% for predicting no change", "least_change_taken_as_resolved": "22%"}, "refractive index": {"bar": "missed, with an error in a change of 11%, against a bar of 3.5% and 22% for predicting no change", "least_change_taken_as_resolved": "13%"}, "mean bond length": {"bar": "missed, with an error in a change of 2.7% among films, against a bar of 2% and 22% for predicting no change", "least_change_taken_as_resolved": "4%"}, "mean coordination number": {"bar": "missed, with an error in a change of 13% (15% among films), against a bar of 10% and 69% for predicting no change", "least_change_taken_as_resolved": "17%"}}, "failed": {"Tauc gap, between like materials": "an error in a change of 29%, against a bar of 9% and 24% for predicting no change"}}, "atoms_in_the_cell": {"As": 34, "S": 20, "Se": 44}, "density_g_per_cm3": 3.785, "youngs_modulus_gpa": 9.763, "mean_coordination": 2.367, "mean_bond_length_angstrom": 2.37, "formation_energy_ev_per_atom": -0.015, "static_dielectric_constant": 11.324, "refractive_index": 2.633, "tauc_gap_ev": 1.669, "bulk_modulus_gpa": 10.465, "shear_modulus_gpa": 3.631, "electronic_dielectric_constant": 6.804, "hse06_gap_between_levels_at_gamma_ev": 0.938, "failures": [], "structure_from_the_learned_potential": {"cubic_cell_side_angstrom": 14.26, "positions_angstrom": {"As": [[9.915, 12.908, 12.793], [5.949, 11.869, 4.725], [11.198, 6.208, 2.883], [1.356, 0.227, 6.695], [1.873, 8.123, 9.288], [2.794, 3.745, 8.985], [12.35, 12.559, 1.808], [5.292, 4.474, 13.683], [8.763, 10.02, 5.862], [6.669, 3.392, 2.542], [2.791, 2.315, 12.863], [12.004, 12.156, 5.482], [4.559, 0.841, 10.143], [8.911, 3.579, 4.846], [10.766, 8.992, 9.573], [0.181, 14.189, 13.562], [7.634, 7.461, 10.615], [12.657, 3.089, 10.428], [13.985, 4.672, 2.262], [6.48, 13.78, 13.569], [4.2, 7.056, 6.658], [4.76, 12.35, 1.759], [5.626, 7.695, 13.171], [1.453, 12.876, 3.295], [3.05, 3.899, 2.42], [0.754, 5.103, 12.268], [10.921, 8.436, 0.058], [11.343, 5.846, 8.211], [7.374, 5.64, 7.26], [4.762, 10.799, 7.944], [13.18, 11.069, 10.483], [2.813, 6.469, 0.283], [0.796, 5.376, 6.725], [9.214, 10.254, 2.396]], "S": [[6.613, 6.137, 0.253], [4.061, 7.695, 8.815], [6.098, 10.779, 2.709], [3.813, 8.456, 0.054], [7.82, 5.093, 3.528], [12.839, 11.112, 12.799], [0.771, 6.217, 8.866], [8.118, 12.122, 5.245], [10.773, 13.058, 7.232], [5.356, 10.016, 5.897], [7.978, 1.872, 3.59], [4.113, 2.01, 8.266], [12.288, 1.88, 6.75], [11.031, 10.096, 5.603], [12.971, 8.855, 10.244], [1.269, 10.936, 10.378], [6.168, 13.918, 8.977], [10.902, 6.238, 0.627], [1.487, 9.382, 7.462], [7.853, 13.382, 11.865]], "Se": [[9.925, 7.54, 11.378], [13.492, 0.403, 1.51], [4.802, 13.192, 7.399], [9.811, 0.366, 0.301], [13.936, 11.281, 3.15], [1.491, 13.158, 10.268], [2.042, 8.029, 5.831], [2.003, 12.366, 5.622], [5.278, 11.673, 13.775], [12.656, 5.103, 11.776], [13.613, 0.685, 5.348], [14.248, 13.709, 8.547], [10.243, 11.158, 10.264], [2.707, 11.176, 2.125], [11.461, 9.291, 2.298], [1.002, 3.432, 14.03], [0.603, 7.043, 13.719], [11.806, 3.824, 2.821], [6.909, 10.854, 9.177], [9.61, 6.328, 6.541], [0.457, 11.783, 13.688], [13.538, 6.841, 3.182], [7.405, 3.3, 6.726], [1.58, 2.054, 10.863], [7.768, 5.295, 9.594], [12.654, 5.646, 6.224], [8.036, 13.404, 1.178], [8.251, 8.659, 3.94], [1.124, 3.314, 3.754], [5.938, 2.82, 10.546], [6.974, 3.011, 12.642], [11.315, 2.067, 12.158], [7.69, 8.74, 8.55], [10.905, 13.282, 3.613], [10.366, 0.823, 6.566], [2.532, 0.223, 14.036], [4.74, 3.161, 3.995], [8.63, 9.221, 0.301], [0.708, 3.182, 7.862], [4.659, 5.889, 11.822], [2.781, 6.317, 2.689], [3.711, 4.739, 6.75], [11.248, 14.137, 11.198], [10.78, 3.597, 8.941]]}}, "structure_relaxed_by_dft": {"cubic_cell_side_angstrom": 14.298, "positions_angstrom": {"As": [[9.643, 12.912, 12.387], [5.82, 11.858, 4.673], [11.197, 5.932, 3.004], [1.455, 0.099, 6.691], [2.476, 8.285, 9.324], [2.696, 3.478, 9.567], [12.363, 12.481, 1.771], [5.414, 4.225, 13.598], [8.728, 10.419, 6.079], [6.665, 3.499, 2.882], [2.904, 2.027, 12.878], [11.966, 12.369, 5.454], [5.118, 1.024, 9.955], [8.968, 3.697, 5.079], [10.633, 8.937, 9.702], [0.133, 14.049, 13.538], [7.382, 7.942, 10.668], [12.567, 2.936, 10.551], [13.889, 4.333, 2.149], [6.35, 13.715, 13.693], [3.947, 7.24, 6.026], [4.738, 12.129, 1.73], [5.848, 7.513, 13.456], [1.419, 12.832, 3.272], [3.121, 3.924, 2.42], [0.791, 4.847, 12.267], [10.81, 8.188, 0.335], [11.616, 5.857, 8.386], [7.818, 5.992, 7.483], [4.767, 11.11, 8.038], [13.113, 11.046, 10.317], [2.907, 6.355, 0.182], [0.935, 5.556, 7.315], [9.237, 10.03, 2.759]], "S": [[6.451, 5.806, 0.576], [4.333, 7.573, 8.221], [5.943, 10.529, 2.806], [3.912, 8.358, 0.013], [7.877, 5.198, 3.722], [12.515, 11.395, 12.56], [1.054, 6.514, 9.315], [7.979, 12.334, 5.061], [10.626, 13.395, 7.067], [5.383, 10.117, 6.079], [7.891, 1.974, 3.993], [4.16, 2.29, 8.314], [12.539, 1.934, 6.718], [10.962, 10.338, 5.592], [12.839, 8.809, 10.313], [1.248, 10.786, 10.472], [6.492, 0.066, 8.4], [10.833, 5.962, 0.753], [1.622, 9.562, 7.668], [7.493, 13.642, 11.798]], "Se": [[9.366, 8.61, 11.826], [13.587, 0.259, 1.457], [4.817, 13.444, 7.292], [9.874, 0.066, 0.042], [13.923, 11.235, 3.195], [1.579, 12.949, 10.21], [1.677, 8.198, 5.952], [2.037, 12.285, 5.602], [5.329, 11.501, 13.798], [12.708, 4.932, 11.912], [13.827, 0.742, 5.293], [0.044, 13.625, 8.516], [10.471, 11.265, 9.556], [2.547, 11.156, 1.948], [11.446, 9.042, 2.541], [1.113, 3.193, 14.059], [0.734, 6.891, 13.55], [11.802, 3.535, 3.026], [6.935, 11.213, 9.19], [10.076, 6.475, 6.591], [0.085, 11.633, 13.677], [13.567, 6.529, 3.103], [7.588, 3.639, 7.075], [1.653, 1.708, 10.84], [8.318, 5.859, 9.814], [13.026, 5.771, 6.382], [8.133, 13.138, 1.0], [8.2, 8.668, 4.484], [1.176, 3.083, 3.549], [6.391, 3.041, 10.448], [7.332, 3.078, 12.587], [10.971, 1.979, 12.071], [7.679, 9.092, 8.571], [10.894, 13.343, 3.493], [10.533, 1.135, 6.297], [2.548, 14.191, 13.868], [4.626, 3.512, 4.31], [8.516, 8.908, 0.754], [0.723, 3.312, 8.166], [4.957, 5.869, 11.871], [2.614, 6.3, 2.577], [2.977, 4.998, 6.079], [10.756, 14.288, 10.746], [10.912, 3.618, 8.867]]}}, "run_times": ["melt and quench on a learned NEP in LAMMPS, and an anneal on PET-MAD-S 1.6, 6 runs (98 to 102 atoms): 1,254 to 1,806 s each on 4 vCPUs (AMD EPYC).", "r²SCAN+rVV10 relaxation in VASP, 6 runs (98 to 102 atoms): 497 to 2,151 s each on 16 vCPUs (AMD EPYC).", "r²SCAN response to a field in VASP, 4 runs (98 to 102 atoms): 1,956 to 2,791 s each on 16 vCPUs (AMD EPYC).", "r²SCAN+rVV10 force constants in VASP, 4 runs (98 to 102 atoms): 728 to 1,399 s each on 16 vCPUs (AMD EPYC).", "r²SCAN+rVV10 elastic constants in VASP, 6 runs (98 to 102 atoms): 788 to 1,705 s each on 16 vCPUs (AMD EPYC, Intel Xeon).", "HSE06 levels in VASP, 4 runs (98 to 102 atoms): 197 to 268 s each on 16 vCPUs (AMD EPYC).", "r²SCAN optical spectrum in VASP, 4 runs (98 to 102 atoms): 378 to 904 s each on 16 vCPUs (AMD EPYC, Intel Xeon)."]}